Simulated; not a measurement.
{"formula": "Ba2LaGeS5", "space_group": "Cmc2_1", "property": "Bader charges", "method": {"name": "r²SCAN+rVV10, with Bader's analysis of the density", "program": "our DFT code", "known_error": "In our tests on over 100 crystals, our DFT code's and VASP's mean charges of an element differed by 0.01 e in the median, and by about 0.3 e at most, in perchlorates, where our DFT code's match a calculation with all the electrons."}, "notes": ["Sites are numbered by element in the order of the structure's list, and are given only where an element's atoms differ by 0.05 e or more.", "A Bader charge is not an oxidation state: in a salt it's usually smaller, and in an alloy it also counts how the atoms share the space.", "Our own script averages the atoms' charges, and gives any maximum of the density on a bond between two like atoms of a non-metal or metalloid to those atoms.", "Electrons between the atoms, as in an electride, count as an atom's unless the density has a maximum there."], "values": {"mean_charges_e": {"Ba": 1.5, "La": 1.9, "Ge": 1.03, "S": -1.19}, "charges_of_unlike_sites_e": {"S1": -0.94, "S2": -1.34, "S3": -1.19, "S4": -1.35, "S5": -1.11}, "mean_basin_volumes_Å3": {"Ba": 26.6, "La": 21.5, "Ge": 16.0, "S": 31.4}}, "structure": {"cell": {"a": 4.377, "b": 17.887, "c": 12.665}, "sites": [["Ba", "4a", 0, 0.1155, 0], ["Ba", "4a", 0, 0.1262, 0.3505], ["La", "4a", 0, 0.1989, 0.656], ["Ge", "4a", 0, 0.4517, 0.2573], ["S", "4a", 0, 0.0319, 0.6864], ["S", "4a", 0, 0.2981, 0.0114], ["S", "4a", 0, 0.3249, 0.3133], ["S", "4a", 0, 0.3517, 0.6746], ["S", "4a", 0, 0.4954, 0.9177]], "relaxed_in": "r²SCAN+rVV10", "starting_structure": "a calculated one from the Alexandria database"}, "ground_state": {"method": "r²SCAN+rVV10", "program": "our DFT code", "energy_above_hull_meV_per_atom": 69, "magnetic_order": "none"}, "run_times": {"this_property": ["Our DFT code, r²SCAN+rVV10 single point with Bader charges (18 atoms, 180 k-points): 39 s on 16 vCPUs (AMD EPYC)."]}}